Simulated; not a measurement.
{"formula": "ZrInSb", "space_group": "P4/nmm", "property": "electric field gradients and quadrupole couplings", "method": {"name": "r²SCAN+rVV10", "program": "dft", "known_error": "In our tests on 74 crystals, 83 quadrupole couplings of various elements lay typically 10% from the measured ones, and within 25% four times in five, though small ones can be far off."}, "notes": ["The gradients are for atoms at rest. Vzz is the tensor's principal value of largest size. A coupling is the size of eQVzz/h, for the isotope's tabulated quadrupole moment Q (Stone, IAEA, INDC(NDS)-0833, 2021).", "Spin–orbit coupling is left out, which can move the gradients at and beside In and Sb. In our tests it moved some heavy elements' by next to nothing, and Bi's in Bi₂Se₃ by over half."], "caution": "Some of these results are doubtful; see the notes after them.", "structure": {"origin_choice": 2, "cell": {"a": 3.859, "c": 9.839}, "sites": [["Zr", "2c", 0.25, 0.25, 0.097], ["In", "2c", 0.25, 0.25, 0.418], ["Sb", "2c", 0.25, 0.25, 0.7924]], "relaxed_in": "r²SCAN+rVV10", "starting_structure": "a calculated one from the Alexandria database"}, "values": {"sites": {"Zr": {"Vzz_1e21_V_per_m2": 2.06, "asymmetry": 0.0, "isotope": "91Zr", "quadrupole_coupling_size_MHz": 8.75, "highest_NQR_line_MHz": 2.63}, "In": {"Vzz_1e21_V_per_m2": -7.57, "asymmetry": 0.0, "isotope": "115In", "quadrupole_coupling_size_MHz": 141, "highest_NQR_line_MHz": 23.6}, "Sb": {"Vzz_1e21_V_per_m2": 8.69, "asymmetry": 0.0, "Vzz_axis": "along c (towards a neighbouring Zr)", "isotope": "121Sb", "quadrupole_coupling_size_MHz": 114, "highest_NQR_line_MHz": 34.2}}}, "ground_state": {"method": "r²SCAN+rVV10", "program": "dft", "energy_above_hull_meV_per_atom": 68, "magnetic_order": "none"}, "notes_on_the_results": {"notes": ["By Löwdin's projections, Sb's p orbital along the axis of Vzz holds 1.14 electrons, and the two across it 1.20 each on average. These counts move charge from anions to cations, so they compare only between sites with like neighbours, and to about 0.03 electron. In our tests an imbalance of under 0.2 electron followed the gradient poorly.", "At Zr and In, a coarser mesh of k-points may change the gradient by up to a quarter, or by 0.04 × 10²¹ V/m² where it is small."]}, "run_times": {"this_property": ["r²SCAN+rVV10 single point with electric field gradients (6 atoms, 2,700 k-points): 10 s on 16 vCPUs (AMD EPYC).", "r²SCAN+rVV10 single point with electric field gradients (6 atoms, 1,296 k-points): 16 s on 4 vCPUs (AMD EPYC).", "r²SCAN+rVV10 single point (6 atoms, 588 k-points): 14 s on 4 vCPUs (AMD EPYC).", "Together these used 4.7 vCPU-minutes."]}}